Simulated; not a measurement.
{"formula": "CoFeB", "space_group": "I4/mcm", "property": "random alloy", "of": {"alloy": "(Co1-xFex)2B", "x": 0.5}, "method": {"name": "r²SCAN on a special quasirandom cell of 48 atoms, at 0 K and without the entropy of mixing", "program": "The DFT code, and icet 4.0 for the arrangement", "known_error": "We have no test on such alloys, and in our tests on six alloys of two metals, the mixing energy missed the measured or fitted one by 17 meV per atom on average, and by 48 in Cu–Au."}, "notes": ["In our tests on metals, r²SCAN made strong magnets' moments 14% too large on average, and gave moments to many that have no magnetic order, which can also shift a mixing energy.", "r²SCAN puts the magnetic metals Cr, Fe and Co too low in energy beside many of their compounds, so one that has been made can seem unstable, most of all where that element is among its competing phases. In our tests, the formation energies of CoSb, Co₂P, Zr₂Co, HfCo₂, FeGe, FeSi and Cr₃Si lay about 0.1 to 0.2 eV per atom above measured ones, but those of Pt's alloys with Cr or Fe (CrPt₃, FePt, FePt₃ and Fe₃Pt) lay about as far below."], "values": {"mixing_energy_meV_per_atom": -8.3, "interaction_parameter_eV_per_shared_site": -0.05, "formation_energy_eV_per_atom": -0.221, "net_spin_moment_μB_per_atom": 1.24, "mean_sizes_of_spin_moments_in_atomic_spheres_μB": {"Fe": 2.49, "Co": 1.45, "B": 0.12}, "density_g_per_cm3": 7.85, "volume_Å3_per_atom": 8.86, "volume_above_vegards_law_percent": -0.2}, "structure": {"cell": {"a": 5.045, "c": 4.175}, "sites": [[{"Co": 0.5, "Fe": 0.5}, "8h", 0.1661, 0.6661, 0], ["B", "4a", 0, 0, 0.25]], "relaxed_in": "r²SCAN", "starting_structure": "one between the relaxed Co2B and Fe2B, both begun in the structure of Co2B, which is a measured one from the Crystallography Open Database"}, "ground_state": {"method": "r²SCAN", "program": "dft", "energy_above_hull_meV_per_atom": 37}, "notes_on_the_results": {"notes": ["Among measured and predicted phases the hull is of CoB (Pnma), Fe3B2 (P4/mbm) and FeCo (Pm-3m), and lies 45 meV per atom below the end members in this structure, from which the mixing energy is taken.", "The mixing energy takes the end members on the cell's own k-points, and would be −8.3 meV per atom with them on their usual meshes. In our tests on small cells of metals, the k-points left errors of up to 4 meV per atom in the mixing energy.", "The cell's spins were started in the ferromagnetic order that was found for Fe2B, but any on Co as they lie in Co2B. No other start was tried, so a lower state may exist, and a real alloy's spins may be disordered. The mixing energy is taken from each end member's own lowest state, which for Co2B is ferromagnetic.", "On the final k-points the cell is left under a pressure of 0.4 GPa, so its volume is slightly too small.", "The structure is the supercell's average, in Co2B's symmetry, and the atoms lie up to 0.08 Å from its sites. A learned potential took the relaxation's first steps, and DFT finished it.", "The formation energy is relative to ferromagnetic bcc Fe, ferromagnetic fcc Co (lower in r²SCAN than its usual form) and α-rhombohedral B.", "Another structure of this formula, one from the Materials Project in space group Fmmm, lies 8 meV per atom above the crystal."]}, "run_times": {"this_property": ["r²SCAN single point, 24 runs: from 3 s (6 atoms, 768 k-points, light settings) to 6.8 min (6 atoms, 864 k-points, spin-polarised, light settings) on 4 vCPUs, summing to 16 min.", "r²SCAN single point, 5 runs (spin-polarised): from 7 s (24 atoms, 216 k-points, light settings) to 91 min (48 atoms, 6×6×6 k-mesh) on 16 vCPUs, summing to 92 min.", "r²SCAN relaxation (6 atoms, 9×9×9 k-mesh, spin-polarised, 5 steps): 97 s on 4 vCPUs (Intel Xeon).", "r²SCAN relaxation, 7 runs (spin-polarised): from 25 s (6 atoms, 9×9×9 k-mesh, 8 steps) to 66 min (48 atoms, 5×5×5 k-mesh, 6 steps) on 16 vCPUs (AMD EPYC), summing to 72 min.", "r²SCAN single point with band energies, 2 runs (6 atoms, 12×12×12 k-mesh, bands at 349 k-points, spin-polarised): 9 s each on 16 vCPUs (AMD EPYC).", "The learned potential PET-OMat, first guess at the structure, which DFT may not use (6 atoms): 5 s on 4 vCPUs (AMD EPYC).", "The learned potential PET-OMat, relaxations of the shaken end members, with the choice of their supercell (48 atoms): 14 s on 4 vCPUs (AMD EPYC).", "icet and the learned potential PET-OMat, search for a special quasirandom structure, and its relaxation to start DFT from (48 atoms): 15 s on 4 vCPUs (AMD EPYC).", "r²SCAN relaxation, unconverged (48 atoms, 5×5×5 k-mesh, spin-polarised, 6 steps): 88 min on 16 vCPUs (Intel Xeon).", "Together these used 68 vCPU-hours.", "Its runs, timed or not, include those on its pure end members."]}}